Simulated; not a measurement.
{"formula": "B6O", "space_group": "R-3m", "property": "point defect", "of": {"defect": "N on O's site"}, "method": {"name": "HSE06 supercell at one k-point, with the atoms held where r²SCAN left them after a search in PBEsol, and corrected for its size", "program": "VASP 6.6.1, with our DFT code for the band gap and the permittivities, and pydefect 0.10.1 for the correction", "known_error": "Only two deep acceptors' levels were checked, which were 0.06 and 0.13 eV deeper than measured."}, "notes": ["Charges from +1 to −1 were calculated, in a supercell of 112 atoms whose images lie 10.3 Å apart. There, at one mean-value k-point, away from Γ, VASP relaxed eight defect structures with PBEsol, and then, with r²SCAN, the best at each charge that the defect held. A relaxation stops, often at its first step in the second functional, once it is predicted to gain under 4 meV more in the first or 8 meV in the second, and that gain is counted. One that runs out of steps may have up to 50 meV left. The size correction (after Kumagai and Oba) uses a static permittivity of 6.2 to 6.3 by axis.", "Only the nearest neighbours are listed, so longer bonds may be left out.", "The remaining notes are on the crystal's structure and ground state.", "The gap in r²SCAN is typically 20 to 30% too narrow, by our tests."], "caution": "Some of these results are doubtful; see the notes after them.", "values": {"host_band_gap_eV": 2.81, "stable_charges": [0, -1], "transition_levels": [{"charges": "0/-1", "above_valence_band_eV": 1.42, "below_conduction_band_eV": 1.39}]}, "structure": {"cell": {"a": 5.372, "c": 12.28}, "sites": [["B", "18h", 0.1105, 0.8895, 0.3875], ["B", "18h", 0.1581, 0.8419, 0.1404], ["O", "6c", 0, 0, 0.1218]], "relaxed_in": "r²SCAN", "starting_structure": "a measured one from the Crystallography Open Database"}, "ground_state": {"method": "r²SCAN", "program": "our DFT code", "energy_above_hull_meV_per_atom": 0, "magnetic_order": "none"}, "notes_on_the_results": {"notes": ["VASP then ran HSE06 on three of the defect's structures and on the perfect cell, with the atoms held. Those are the states that were stable in r²SCAN or might become so, and the hybrid hasn't tested any other charge. The valence-band top is the perfect cell's highest level, moved by r²SCAN's step from its k-point to the true top, and the gap of 2.8 eV is HSE06's by our DFT code.", "As the Fermi level rises through the gap, the defect's charge goes from 0 to −1. (0/−1) lies 1.42 eV above the valence-band top and 1.39 eV below the conduction-band bottom. No positive state was found to be stable in the gap (though the crossing (+1/0) lies only 0.16 eV inside the valence band).", "Counting from the valence-band top, the study from r²SCAN's energies, in the same gap, has (+1/0) at 0.13 eV; (0/−1) at 1.54 eV. Not all of that study's levels are settled.", "At a charge of −1, it has 3 B at 1.46 Å, where O had 3 B at 1.49 Å. At a charge of 0, with one unpaired electron and 50% of the atoms' spin on one N, it has 3 B at 1.47 Å, where O had 3 B at 1.49 Å.", "HSE06 often makes so wide a gap too narrow, by a few tenths of an eV or, in the widest, by over 2 eV, so levels may lie further from one edge or both than is given, and one just inside the true gap may be missed."]}, "run_times": {"this_property": ["Our DFT code, r²SCAN single point (14 atoms, 108 k-points): 3 s on 4 vCPUs (AMD EPYC 9R45).", "Our DFT code, HSE06 single point with band energies (14 atoms, 108 k-points, bands at 2 k-points): 18 s on 16 vCPUs (AMD EPYC).", "Our DFT code, r²SCAN single point with band energies (14 atoms, 6×6×6 k-mesh, bands at 4 k-points): 3 s on 4 vCPUs (AMD EPYC 9R45).", "Our DFT code, r²SCAN DFPT Γ-point phonons, permittivity and Born charges with their ground state (14 atoms, 175 k-points, further k-points of its own for the field's response): 12 s on 16 vCPUs (AMD EPYC).", "pydefect, finite-size charge corrections, 10 runs: 2 to 3 s each on 4 vCPUs (AMD EPYC), summing to 24 s.", "Its runs, timed or not, include those on the perfect crystal, and the semilocal search for the defect's structures."]}}